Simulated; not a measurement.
{"formula": "MnGe2F6", "space_group": "C2/c", "property": "surface energy and band edges", "of": {"face": "(1 1 -1)", "termination": "F, with Ge at 0.25 Å beneath it as cut"}, "method": {"name": "r²SCAN+U (U = 1.7 eV on Mn) on a slab", "program": "dft"}, "notes": ["The cut breaks 3.6 Mn–F (2.21 Å) bonds per nm², for the two new faces together.", "With a U, the d or f electrons at a face may have several states, and no other was sought.", "The slab is bare and stoichiometric. A learned potential (PET-OMat) chose its cut and starting positions, from which r²SCAN+U relaxed it.", "The remaining notes are on the crystal's structure and ground state.", "In our tests on five chlorides and bromides, the gap in r²SCAN with a U was up to 1.5 eV too narrow. We have tested no fluoride, whose gap may be several eV too narrow.", "r²SCAN+U can choose the wrong magnetic order, or give one to a crystal that really has none."], "caution": "Some of these results are doubtful; see the notes after them.", "structure": {"cell": {"a": 9.235, "b": 10.943, "c": 5.589, "beta": 107.5}, "sites": [["Mn", "4e", 0, 0.0833, 0.25], ["Ge", "8f", 0.1529, 0.3759, 0.138], ["F", "8f", 0.1189, 0.3574, 0.4438], ["F", "8f", 0.1249, 0.0662, 0.6338], ["F", "8f", 0.1455, 0.2032, 0.1234]], "relaxed_in": "r²SCAN+U (U = 1.7 eV on Mn)", "starting_structure": "a calculated one from the Alexandria database", "slab": {"atoms": 54, "thickness_A": 14.4, "surface_cell": {"a": 7.16, "b": 8.18, "gamma": 106.2}}}, "values": {"surface_energy_J_per_m2": null, "ionisation_energy_eV": null, "electron_affinity_eV": null}, "ground_state": {"method": "r²SCAN+U", "program": "dft", "energy_above_hull_meV_per_atom": 120, "magnetic_order": "ferromagnetic", "kind_of_order_is_decided_in_this_method": false}, "notes_on_the_results": {"notes": ["More than 3.5 Å below the face, neighbouring atoms move 2.0 Å against each other as the slab relaxes, so it may no longer be a piece of this crystal. The relaxed slab lies lower in energy than the crystal. So its figures are unreliable, and none is given as a value.", "The remaining notes are on the crystal's structure and ground state.", "Another structure of this formula, one built by analogy with a form of MnGe₂O₆, in space group P2_1/c, lies 70 meV per atom below the crystal.", "The magnetic order is undecided, since the lowest states are too close to rank with confidence.", "The gap depends on the order: in r²SCAN+U and on the same k-points, another state, with opposed spins and no net moment, has a gap that is 0.18 eV wider."], "on_the_method": {"known_error": "None applies, since it gives no value."}}, "run_times": {"this_property": ["The learned potential PET-OMat, first guess at the structure, which DFT may not use (18 atoms): 13 s on 4 vCPUs (AMD EPYC).", "The learned potential PET-OMat, screening and relaxations of candidate slabs, 3 runs (at most 96 atoms): from 84 s (1 face) to 7.2 min (15 faces) on 16 vCPUs (AMD EPYC), summing to 10 min.", "r²SCAN+U relaxation in a fixed cell, 4 runs (spin-polarised, cell with vacuum): from 52 s (36 atoms, 9 k-points, 10 steps) to 6.5 min (36 atoms, 9 k-points, 15 steps) on 16 vCPUs (Intel Xeon), summing to 13 min.", "r²SCAN+U single point, 5 runs (spin-polarised, cell with vacuum): from 21 s (36 atoms, 4 k-points) to 60 s (36 atoms, 9 k-points) on 16 vCPUs, summing to 3.4 min.", "r²SCAN+U single point, 3 runs (18 atoms, spin-polarised): from 21 s (45 k-points) to 35 s (54 k-points) on 4 vCPUs (Intel Xeon), summing to 82 s.", "r²SCAN+U single point with band energies (54 atoms, 9 k-points, bands at 20 k-points, spin-polarised, cell with vacuum): 70 s on 16 vCPUs (Intel Xeon).", "r²SCAN+U single point with band energies, 2 runs (18 atoms, 24 k-points, bands at 1 k-point, spin-polarised): 15 to 23 s each on 4 vCPUs (Intel Xeon).", "HSE06 single point with band energies (18 atoms, 24 k-points, bands at 2 k-points, spin-polarised): 35 s on 16 vCPUs (Intel Xeon).", "HSE06 single point (36 atoms, 4 k-points, spin-polarised, cell with vacuum): 65 s on 16 vCPUs (Intel Xeon).", "Together these used 7.9 vCPU-hours.", "These runs were for 3 cuts of its faces together."]}}